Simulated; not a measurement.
{"property": "core-level binding energies and their shifts (XPS)", "surface": "bare NiSi(010), in the setting Pnma, whose b is the shortest axis", "species": "Cl (chlorine atom), adsorbed whole. It is bonded to 1 Si of the surface.", "structure_from": "r²SCAN+rVV10 in our DFT code relaxed it, after a search with a learned potential. It's the lowest structure found in which the adsorbate stays whole, and its reactions, which may lead lower, weren't searched for. In that functional it lies at -3.91 eV from the clean slab and the free adsorbate.", "series": ["Core levels after adsorption of single atoms on bare NiSi(010), in the setting Pnma, whose b is the shortest axis, changing the element", "Core levels after adsorption of Cl on bare silicides and aluminides, changing the compound"], "slab": "The slab was cut from the bulk crystal, with 5 atomic layers. The lowest 2 are held at the bulk's places. Here its cell has 40 Ni, 40 Si and Cl in all, on 1.13 nm², which makes 0.89 of the added species per nm². This five-layer slab takes a (1×2) distortion of up to 0.5 Å, which is calculated and not a measured one, and an adsorbate can change it. The clean face is metastable, as a rearranged form of a slab of 80 atoms lies about 0.1 eV lower in r²SCAN+rVV10.", "definition": "A binding energy is the energy that takes one electron out of that atom's core shell, with the other electrons relaxed and the nuclei held, as in the main line of an X-ray photoelectron spectrum (XPS). It counts from the Fermi level. For a shift from a gas, the clean face's work function is added. A shift is this line less the other, so that a positive one is a higher binding energy. Its initial-state part is the change in the depth of the shell's Kohn–Sham level without a hole, and its final-state part is the rest, which is negative where the hole is better screened. Satellites, multiplets and vibrations are left out.", "method": "Plane-wave PAW DFT in VASP 6.6.1, in r²SCAN, RPBE and PBEsol, all on that one structure, with a cutoff of 450 eV, real-space projectors, Gaussian smearing of 0.15 eV, a shifted 3×3 mesh, and the Coulomb kernel cut off across the vacuum. The PAW files are Ni, Si_GW and Cl_GW. Each energy is the difference of two self-consistent total energies, with and without the hole (ΔSCF). The hole is spherical and has no spin, and the rest of the core is frozen. The runs have no spin. The electron goes to the Fermi level. Our own classical correction, for a charge and its mirror image with the calculated dipole, takes out the repulsion of the hole's periodic images. Charges are Bader's, from critic2, and count the hole's own. They're only a rough guide to a shift, since a hole makes its atom's basin swell, and the border between two atoms of one element moves easily. So a species' gain of Bader electrons overstates what the hole draws from the slab, most of all where its atom is bonded to the surface. A bond here is a distance within about 0.4 Å of the sum of two covalent radii.", "scale": "The calculation gives only differences, so each functional is made to match one measured line of each element, which no shift depends on: Cl 2p3/2 at 207.39 eV in HCl gas (as given by Beach, 1985); Si 2p3/2 at 107.1 eV in SiH4 gas (our estimate from the 107.3 eV that Ozaki et al., 2016 give for Si 2p, which we take for the doublet's centre); Ni 2p3/2 at 852.8 eV from the Fermi level in NiAl (as given by Hsu et al., 1988).", "known_errors": "Our lab check was on faces of metals, clean and with atoms or small molecules. r²SCAN missed 19 measured shifts of the substrate's own top atoms by 0.07 eV on average, or 20% of their mean size (RPBE by 0.06 eV and PBEsol by 0.06 eV), and by 0.1 at most, and had the right sign in 15 of the 15 of 0.2 eV or more. It missed 34 binding energies by 0.20 eV on average, or 0.05% (RPBE by 0.26 eV and PBEsol by 0.27 eV), and by 0.7 at most. In a change of those from one species or surface to another it missed by 0.29 eV, or 23% of the changes' mean size. That met our own marks. It had no case like this one, with such a species on this sort of substrate, so these values' errors may be larger. The scale of Ni is set in a metallic crystal, and carries over to other materials less well. On such scales r²SCAN's binding energies of gases were off from measurements by -0.1 to +0.1 eV for Sn, -1.2 to -0.3 eV for Ti, -1.1 to -0.3 eV for Cr, +0.3 to +0.4 eV for Fe and +0.2 to +0.9 eV for Co (at most 0.3%), and no other element was tested. A distance between such a line and another element's has that error too, and shifts between like compounds should be surer. On the molecules by which we chose the PAW files, r²SCAN's shifts differed on average from those of all-electron PySCF, whose whole core relaxes, by 0.09 eV for Cl (3%; 7 molecules; 0.03 eV in the final-state part alone), 0.18 eV for Si (7%; 6 molecules; 0.11 eV in the final-state part alone) and 0.08 eV for Ni (8%; 3 molecules; 0.23 eV in the final-state part alone). In tests on Al, Cu or Ru, a line moved by 0.02 eV on average and 0.07 at most with the holes twice as far apart, at the same coverage (6 holes, in PBEsol); by 0.01 eV on average and 0.02 at most with a finer k-mesh (6 holes, in PBEsol); by 0.04 eV on average and 0.14 at most with a cutoff of 600 eV and exact projectors (6 holes, in r²SCAN). At the top of a tall species the holes' distance moved one by 0.11 eV. No thicker slab of a metal was tested. No shift of a surface species from a free molecule was checked against measurements, and such a one also has the error of the face's vacuum level. The lines are for this coverage, and include the field of the species in the other cells. In three PBEsol tests outside metals, a quarter of the coverage moved a line by 0.14 to 0.37 eV, or 14 to 27% of the species' change to the vacuum level. A line also depends on its structure: bonds 0.02 Å shorter moved one molecule's Hf 4f by 0.22 eV.", "substrate": {"about": "Its own lines are of a hole in a supercell of 96 atoms of the bulk crystal, at the slab's calculated lattice. The scales' crystals have lattices of their own, so even a pure metal's line can differ a little from the one that sets its scale.", "binding_energy_eV": {"Ni 2p3/2": {"r²SCAN": 853.74, "RPBE": 853.68, "PBEsol": 853.66}, "Si 2p3/2": {"r²SCAN": 99.57, "RPBE": 99.68, "PBEsol": 99.77}}, "clean_face's_work_function_eV": {"r²SCAN": 4.72, "RPBE": 4.54, "PBEsol": 4.73}, "work_function_with_the_species_in_r²SCAN_eV": 4.91}, "lines": [{"line": "Cl 2p3/2", "atom": "Cl1", "which_is": "Cl, bonded to Si of the surface", "atoms_like_it_with_itself": 1, "bond_lengths_ang": {"surface Si": [2.09]}, "height_over_the_clean_face's_outermost_heavy_atom_ang": 2.1, "binding_energy_eV": {"r²SCAN": 198.66, "RPBE": 198.67, "PBEsol": 198.68}, "shifts": [{"from": "free HCl's Cl bonded to H", "eV": {"r²SCAN": -4.01, "RPBE": -4.18, "PBEsol": -3.98}, "initial-state_part_in_r²SCAN_eV": -0.27, "final-state_part_in_r²SCAN_eV": -3.74}], "in_r²SCAN": {"bader_charge_without_and_with_the_hole_e": [-0.76, -0.08], "species'_gain_of_bader_electrons_with_the_hole": 0.32, "correction_for_the_hole's_images_already_included_eV": -0.03}}, {"line": "Si 2p3/2", "atom": "Si2", "which_is": "surface Si bonded to 4 Ni and Si, and to Cl of the species", "atoms_like_it_with_itself": 1, "bond_lengths_ang": {"Ni": [2.26, 2.38, 2.42, 2.44], "Si": [2.48], "species Cl": [2.09]}, "height_over_the_clean_face's_outermost_heavy_atom_ang": 0.1, "binding_energy_eV": {"r²SCAN": 99.86, "RPBE": 99.91, "PBEsol": 100.02}, "shifts": [{"from": "the substrate's own line", "eV": {"r²SCAN": 0.29, "RPBE": 0.24, "PBEsol": 0.25}, "initial-state_part_in_r²SCAN_eV": 0.2, "final-state_part_in_r²SCAN_eV": 0.09}], "in_r²SCAN": {"bader_charge_without_and_with_the_hole_e": [0.88, 0.1], "correction_for_the_hole's_images_already_included_eV": 0.0}}], "agreement_of_the_functionals": {"shifts_whose_sign_they_agree_on": 2, "shifts_whose_sign_they_disagree_on": 0, "their_mean_span": "0.13 eV, or 6% of the shifts' mean size"}, "clean_face's_top_atoms'_binding_energies_in_r²SCAN_eV": ["Si bonded to 4 Ni and Si, 0.0 Å deep: 98.99", "Si bonded to 5 Ni, 0.0 Å deep: 99.49", "Si bonded to 6 Ni and Si, 1.7 Å deep: 99.35"], "structure": {"about": "In Å, with z along the outward normal. The atoms with lines are numbered, and the rest of the species and the slab's nearest atoms follow.", "cell_ang": [[10.179, 0.0, 0.0], [0.0, 11.095, 0.0], [0.0, 0.0, 19.0]], "atoms": ["Cl1 0.00 0.00 0.00", "Si2 -0.38 0.68 -1.94", "Ni -2.07 2.17 -2.09", "Ni -1.95 -0.35 -3.40", "Ni 0.49 2.92 -2.18", "Ni 0.58 -0.94 -3.49", "Si 1.48 1.26 -3.47", "Si -1.08 3.15 -3.77", "Si -0.35 0.18 -5.27", "Si -3.56 1.28 -3.51"]}, "run_times": ["the ground state of a slab in VASP, in PBEsol and then RPBE and then r²SCAN (81 atoms): 2,321 s on 16 vCPUs (AMD EPYC).", "a core hole of a slab in VASP, in PBEsol and then RPBE and then r²SCAN, 2 runs (81 atoms): 1,217 to 1,500 s each on 16 vCPUs (AMD EPYC)."]}